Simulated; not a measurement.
{"formula": "Mo2CrB2", "space_group": "P4/mbm", "property": "a calculation that gave no result", "of": {"calculation": "magnetocrystalline anisotropy", "settings": {"functional": "r2SCAN", "self-consistent": false}}, "method": {"name": "magnetocrystalline anisotropy, for the crystal as relaxed in r²SCAN", "program": "dft"}, "notes": ["The remaining notes are on the crystal's structure and ground state.", "r²SCAN can give a metal moments that are too large, or that the real one lacks, and can choose the wrong order."], "structure": {"cell": {"a": 5.829, "c": 3.107}, "sites": [["Mo", "4g", 0.1775, 0.6775, 0], ["Cr", "2b", 0, 0, 0.5], ["B", "4h", 0.3866, 0.8866, 0.5]], "relaxed_in": "r²SCAN", "starting_structure": "a calculated one from the Materials Project"}, "ground_state": {"method": "r²SCAN", "program": "dft", "energy_above_hull_meV_per_atom": 0, "magnetic_order": "antiferromagnetic"}, "notes_on_the_results": {"notes": ["The anisotropy is not settled, since the spins' response to spin–orbit coupling comes out unstable. An unstable response may be the method's fault, or the calculated collinear order may be no minimum."]}, "run_times": {"this_calculation": ["r²SCAN single point with force-theorem magnetic anisotropy, stopped by an error, 3 runs (20 atoms, 216 k-points, spin-polarised): 1.9 to 2.7 min each on 16 vCPUs (AMD EPYC), summing to 6.4 min."]}}